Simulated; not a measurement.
{"film": "amorphous Al₂O₃", "guest": "Zr", "method": "Plane-wave PAW DFT in our DFT code, at Γ, in fixed periodic cells with one added atom of the guest. Many starts were proposed by a learned potential, and r²SCAN found every structure here, with a cutoff of 330 eV, coarse grids and a held total spin. Energies are single points at those structures, with a free spin and the program's search for lower electronic states, in r²SCAN, r²SCAN+rVV10 and PBEsol at 570 eV, and in HSE06 and DD-PBE0 at 510 eV. (The cutoffs are smooth, and the program's warnings quote their upper ends, 10% higher.) Another method may prefer another site, spin or path than r²SCAN's. DD-PBE0 is PBE0 with 1/ε∞ of exact exchange, here 0.36. A full shell with a wide gap was tested for a magnetic state only in r²SCAN. There is no spin–orbit coupling, and no thermal or zero-point term. A cell's highest filled and lowest empty Kohn–Sham levels are given where they lie at the guest, shifted for its images, which can put them outside the gap.", "cells": "The film is modelled by 6 periodic cells, with no surface, which were chosen from 8 for a low energy and a wide gap. First the learned potential PET-MAD-S 1.6 quenched them from the melt at a median rate of about 60 K/ps, with springs to keep hot anions from pairing. r²SCAN, in an earlier build of our DFT code, then aged each by keeping whichever of over 100 local disturbances lowered it, and r²SCAN+rVV10 relaxed it to zero stress. This record uses 4 of them.", "check_against_measurements": "We found no measured energy of solution or charge level to check these against. Ten ions' bonds in silica, two silicate glasses and As₂Se₃ were a mean of 3.7% from those in X-ray absorption, and mostly too long, which missed our mark of 3%. The measured ions have compensating charges nearby, which these lack, and six are in a glass of another composition.", "known_errors": "Cells scatter by a median 0.14 eV, and in 10 trials another seed's first search moved the stablest energy by a mean of 0.15 eV (each about 6% of a typical one), and at worst by 0.65 eV. In cells four times as large, 9 energies at charge +1 moved by a mean of 0.02 eV (about 1%), 16 at +2 by 0.10 eV (2%), and 10 at higher charges by 0.25 eV (5%), and at worst by 0.53 eV. About a tenth of charged sites have a potential that is centred away from the guest, and can be further off. VASP's r²SCAN, at the same structures, differed from 21 energies of solution by a mean of 0.04 eV (1.5%). A search twice as hard found a site over 0.1 eV lower for 16 of 81 charges, and ended that much higher for 3. Real films have rarer and deeper sites, and other defects, than a few small cells do, and their density may differ.", "film_alone": {"atoms_in_a_cell": {"Al": 44, "O": 66}, "density_g_per_cm3": 3.18, "r²SCAN_permittivity_at_Γ_as_a_median_of_three_cells": {"static": 7.99, "optical": 2.79}, "gap_at_Γ_eV": {"r²SCAN": 4.46, "r²SCAN+rVV10": 4.38, "PBEsol": 3.7, "HSE06": 5.53, "DD-PBE0": 7.41}}, "definitions": "An energy of solution is that of moving one atom from its own crystal (hcp Zr, relaxed in each semilocal method on a dense mesh), or from the vacuum, to the lowest site found in a cell. Any electrons go to or from the middle of that method's gap. A real contact sets another Fermi level, and each eV higher adds the charge × 1 eV, so a negative energy needn't mean that the metal dissolves. A charge is the whole cell's, and needn't be the guest's oxidation state. Its images are corrected by Kumagai and Oba's scheme. Charges from 0 to +4 were tried. A learned potential relaxed over 100 starts in a cell, in its voids and its bonds, and at each charge r²SCAN relaxed the lowest few and some others. In cell 1 r²SCAN also started from low sites found there for Pb and Tl. In cell 2 r²SCAN also started from low sites found there for Ti, V and Bi. In cell 3 r²SCAN also started from low sites found there for Mo and Cr. In cell 4 r²SCAN also started from low sites found there for Y, Hf and Mo. The guest replaces no atom, so a slow reaction with the film could end lower. A charge has values only if r²SCAN leaves no loose electron, hole or spin in the film in at least half of the cells, though the film's own bonds may take up or give a pair of electrons. A level under 0 or over the gap lies in a band. Two of the film's atoms count as bonded up to 0.33 Å over their covalent radii's sum, unless both are Si, Ge, B or P and they share two or more N, O or C neighbours. A bond is listed as broken or made only if their distance also changes by over 0.5 Å, and a metal's contacts with metals, Si or Ge aren't listed.", "references'_moments_μB": {"the_free_atom": 4.0}, "methods_agree_on": {"the_sign_from_its_crystal": true, "the_sign_from_the_free_atom": true}, "doubts": ["Some of these results are doubtful; see the notes after them."], "notes_on_the_results": {"doubts": ["At charge 0 in cell 2, the film ends 0.23 eV lower in r²SCAN once the guest is taken out again, and that gain isn't counted.", "At charge 0 in cell 3, in r²SCAN, r²SCAN+rVV10, PBEsol, HSE06 and DD-PBE0, an electron lies in the film, away from the guest.", "At charge 0, the cells' sites rank quite differently in PBEsol than in r²SCAN, so the mean there is probably too high, and its levels unsure.", "At charge +1 in cell 2, the film ends 0.26 eV lower in r²SCAN once the guest is taken out again, and that gain isn't counted.", "At charge +1 in cell 3, in r²SCAN, r²SCAN+rVV10, PBEsol, HSE06 and DD-PBE0, an electron lies in the film, away from the guest.", "At charge +1 in cell 3, the program questions the state or energy in HSE06 and DD-PBE0 (gap_may_close).", "At charge +1, the cells' sites rank quite differently in PBEsol and DD-PBE0 than in r²SCAN, so the mean there is probably too high, and its levels unsure.", "At charge +2 in cell 2, the film ends 0.31 eV lower in r²SCAN once the guest is taken out again, and that gain isn't counted.", "At charge +2 in cell 3, the charge may only just stay at the guest, as it didn't in the search's first look, which can have been at another site.", "At charge +3, the cells' sites rank quite differently in PBEsol than in r²SCAN, so the mean there is probably too high, and its levels unsure.", "At charge +4, the cells' sites rank quite differently in PBEsol than in r²SCAN, so the mean there is probably too high, and its levels unsure."]}, "run_times": ["the guest's starting places, by geometry alone, 4 runs: 6 to 9 s each on 4 vCPUs (AMD EPYC 9755).", "relaxations with a learned potential, and not DFT, 40 runs (111 atoms): 5 to 36 s each on one shared H100.", "relaxations at each charge, in r²SCAN at the searches' cutoff, in our DFT code, 4 runs (111 atoms): 115 to 156 s each on one H100.", "relaxations at each charge, in r²SCAN at the searches' cutoff, in our DFT code, 24 runs (111 atoms): 180 to 1,135 s each on 4 vCPUs (AMD EPYC 9755).", "relaxations of the film with the guest taken out, in r²SCAN at the searches' cutoff, in our DFT code, 15 runs (110 atoms): 137 to 827 s each on 4 vCPUs (AMD EPYC 9755).", "single points in r²SCAN, with the search for lower states, in our DFT code, 15 runs (110 atoms): 45 to 207 s each on 8 vCPUs (AMD EPYC 9755).", "single points in r²SCAN, then r²SCAN+rVV10, then PBEsol, with the search for lower states, in our DFT code, 24 runs (110 to 111 atoms): 32 to 241 s each on 8 vCPUs (AMD EPYC, AMD EPYC 9755).", "single points in HSE06, then DD-PBE0, with the search for lower states, in our DFT code, 4 runs (110 atoms): 12 to 19 s each on one H200.", "single points in HSE06, then DD-PBE0, with the search for lower states, in our DFT code, 18 runs (111 atoms): 13 to 40 s each on one H100.", "single points in HSE06, then DD-PBE0, with the search for lower states, in our DFT code, 2 runs (111 atoms): 191 to 697 s each on 16 vCPUs (AMD EPYC 9755).", "the free atom in r²SCAN, in our DFT code (1 atoms): 1,480 s on 8 vCPUs (AMD EPYC 9755).", "the free atom in r²SCAN+rVV10, in our DFT code (1 atoms): 1,393 s on 8 vCPUs (AMD EPYC 9755).", "the free atom in PBEsol, in our DFT code (1 atoms): 1,204 s on 8 vCPUs (AMD EPYC 9755).", "the free atom in HSE06, in our DFT code (1 atoms): 2,988 s on 8 vCPUs (AMD EPYC 9755).", "the free atom in DD-PBE0, in our DFT code (1 atoms): 1,937 s on 8 vCPUs (AMD EPYC 9755).", "the guest's own crystal, relaxed in r²SCAN, in our DFT code (2 atoms): 22 s on 8 vCPUs (AMD EPYC 9755).", "the guest's own crystal, relaxed in r²SCAN+rVV10, in our DFT code (2 atoms): 23 s on 8 vCPUs (AMD EPYC 9755).", "the guest's own crystal, relaxed in PBEsol, in our DFT code (2 atoms): 19 s on 8 vCPUs (AMD EPYC 9755)."]}